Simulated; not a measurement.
{"formula": "Ba2N2Se", "space_group": "C2/c", "property": "altermagnetism and spin splitting", "method": {"name": "r²SCAN+rVV10", "program": "dft", "known_error": "Its classing of a given order agreed with a second analysis for all 137 antiferromagnets in our tests, so it is as sure as the calculated order and structure."}, "notes": ["In the calculated order, spins are parallel out to 1.23 Å, and opposed in all of the N–N pairs at 3.67 Å and in half at 4.06 Å. The real crystal's pattern can be another.", "The remaining notes are on the crystal's structure and ground state.", "r²SCAN+rVV10 can choose the wrong magnetic order, or give one to a crystal that really has none."], "caution": "The crystal's structure or ground state is in some doubt; see the notes after the results.", "structure": {"cell": {"a": 15.102, "b": 4.491, "c": 7.69, "beta": 102.4}, "sites": [["Ba", "8f", 0.1334, 0.2144, 0.138], ["N", "8f", 0.2287, 0.3523, 0.5253], ["Se", "4e", 0, 0.7186, 0.25]], "relaxed_in": "r²SCAN+rVV10", "starting_structure": "a calculated one from the Alexandria database"}, "values": {"is_altermagnet": false, "largest_spin_moment_within_a_sphere_μB": 0.24, "best_other_order_less_best_altermagnet_meV_per_magnetic_atom": -56}, "ground_state": {"method": "r²SCAN+rVV10", "program": "dft", "energy_above_hull_meV_per_atom": 45, "magnetic_order": "antiferromagnetic"}, "notes_on_the_results": {"notes": ["It isn't an altermagnet, since a translation takes one spin's atoms to the other's, which makes the two spins' bands the same at every k-point. Of the orders that were searched, the best altermagnet lies 56 meV per N higher. That compares the best order of each sort on the structure and k-points of the search's rougher runs, and so leaves out what each gains by relaxing.", "The remaining notes are on the crystal's structure and ground state.", "In its magnetic order, a distortion shifts atoms by up to 0.01 Å, which is averaged out in the structure that is given.", "Where a spin is spread over several atoms, as here, the gap in r²SCAN+rVV10 was typically about half of HSE06's in our tests."]}}